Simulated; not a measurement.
{"formula": "Sc6Co16Si7", "space_group": "Fm-3m", "property": "phonon spectrum", "method": {"name": "harmonic phonons by finite displacements in r²SCAN", "program": "The DFT code for the forces and phonopy 4.13 for the interpolation, with our own scripts for the force constants and sums", "known_error": "In our tests on crystals that r²SCAN makes magnetic metals, the highest optical frequency at Γ, without any longitudinal shift, was typically 4% from the measured one and at worst 19% (12 crystals), but it gave a stable ferromagnet (hcp Co) a large imaginary mode in two programs."}, "notes": ["The force constants are from frozen waves at 3 distinct wavevectors, on a superlattice that is at least 16 Å across.", "The electrons are smeared by 0.15 eV, which weakens any anomaly that comes from the Fermi surface.", "The sums over the modes are given whether or not the crystal survives to each temperature, and leave out anharmonicity, thermal expansion, the electrons' part and the spins' part.", "The k-points can move a metal's low modes far: in our tests a denser mesh raised one by half in one metal, and made a large imaginary one real in another.", "The spectrum is that of this magnetic state, and weak moments that the real metal lacks could hide an instability.", "An instability that the Fermi surface causes between the calculated wavevectors could be missed, as could a weak one to a uniform strain.", "The Debye temperature is that of a Debye spectrum with the same mean frequency, and can lie far from the usual one, which rests on the sound waves.", "The dispersion's lines are in the reciprocal axes of the conventional cell, and run from Γ up to the wave that doubles the primitive cell. A point with * is interpolated, which is least sure for the lowest branches, and can make a real mode imaginary.", "The remaining notes are on the crystal's structure and ground state.", "r²SCAN can give a metal moments that are too large, or that the real one lacks, and can choose the wrong order."], "caution": "Some of these results are doubtful; see the notes after them.", "values": {"has_imaginary_modes": false, "highest_frequency_cm-1": 442, "optical_frequencies_at_gamma_cm-1": [128, 128, 158, 158, 158, 158, 158, 158, 165, 165, 165, 169, 169, 169, 172, 172, 172, 173, 173, 195, 195, 195, 200, 200, 200, 202, 202, 203, 203, 203, 204, 209, 209, 209, 214, 218, 218, 218, 221, 221, 221, 227, 227, 229, 229, 229, 235, 235, 235, 243, 243, 243, 252, 252, 252, 266, 267, 286, 286, 286, 288, 289, 289, 289, 293, 293, 298, 298, 298, 331, 331, 331, 339, 339, 339, 354, 354, 354, 386, 431, 431, 431, 442, 442], "frequencies_at_zone_boundary_cm-1": {"L": [92, 92, 102, 102, 131, 138, 138, 140, 143, 150, 150, 159, 165, 165, 171, 171, 174, 174, 180, 184, 184, 184, 187, 187, 187, 191, 198, 198, 201, 202, 202, 202, 204, 204, 205, 205, 210, 214, 216, 216, 219, 224, 224, 226, 227, 227, 232, 232, 232, 234, 236, 237, 245, 245, 248, 248, 256, 256, 256, 276, 278, 279, 279, 279, 279, 283, 296, 296, 296, 297, 297, 311, 331, 343, 343, 344, 344, 344, 351, 351, 353, 410, 412, 436, 436, 436, 436], "X": [92, 92, 117, 117, 118, 122, 142, 145, 145, 149, 149, 155, 161, 166, 169, 170, 171, 176, 176, 180, 180, 180, 182, 185, 192, 192, 192, 192, 192, 199, 199, 202, 203, 203, 207, 218, 219, 219, 219, 223, 223, 224, 225, 225, 227, 232, 237, 239, 241, 241, 242, 242, 245, 248, 250, 250, 252, 252, 255, 258, 268, 274, 274, 275, 278, 283, 291, 294, 294, 299, 309, 309, 338, 340, 340, 342, 345, 353, 353, 356, 356, 410, 427, 427, 429, 429, 441]}, "dispersion_cm-1": {"(ζ, 0, 0)": {"ζ = 0": [0, 0, 0, 128, 128, 158, 158, 158, 158, 158, 158, 165, 165, 165, 169, 169, 169, 172, 172, 172, 173, 173, 195, 195, 195, 200, 200, 200, 202, 202, 203, 203, 203, 204, 209, 209, 209, 214, 218, 218, 218, 221, 221, 221, 227, 227, 229, 229, 229, 235, 235, 235, 243, 243, 243, 252, 252, 252, 266, 267, 286, 286, 286, 288, 289, 289, 289, 293, 293, 298, 298, 298, 331, 331, 331, 339, 339, 339, 354, 354, 354, 386, 431, 431, 431, 442, 442], "ζ = 1/2*": [53, 53, 98, 122, 133, 139, 139, 140, 152, 152, 161, 162, 162, 165, 172, 172, 173, 173, 175, 177, 183, 183, 187, 187, 190, 190, 193, 193, 196, 198, 200, 200, 211, 211, 212, 213, 215, 217, 217, 218, 218, 224, 224, 226, 226, 226, 226, 234, 237, 237, 237, 239, 246, 246, 249, 249, 250, 250, 264, 270, 275, 277, 282, 282, 283, 285, 292, 292, 292, 302, 304, 304, 334, 337, 337, 340, 345, 345, 350, 355, 355, 396, 429, 430, 430, 437, 441], "ζ = 1": [92, 92, 117, 117, 118, 122, 142, 145, 145, 149, 149, 155, 161, 166, 169, 170, 171, 176, 176, 180, 180, 180, 182, 185, 192, 192, 192, 192, 192, 199, 199, 202, 203, 203, 207, 218, 219, 219, 219, 223, 223, 224, 225, 225, 227, 232, 237, 239, 241, 241, 242, 242, 245, 248, 250, 250, 252, 252, 255, 258, 268, 274, 274, 275, 278, 283, 291, 294, 294, 299, 309, 309, 338, 340, 340, 342, 345, 353, 353, 356, 356, 410, 427, 427, 429, 429, 441]}, "(ζ, ζ, 0)": {"ζ = 0": [0, 0, 0, 128, 128, 158, 158, 158, 158, 158, 158, 165, 165, 165, 169, 169, 169, 172, 172, 172, 173, 173, 195, 195, 195, 200, 200, 200, 202, 202, 203, 203, 203, 204, 209, 209, 209, 214, 218, 218, 218, 221, 221, 221, 227, 227, 229, 229, 229, 235, 235, 235, 243, 243, 243, 252, 252, 252, 266, 267, 286, 286, 286, 288, 289, 289, 289, 293, 293, 298, 298, 298, 331, 331, 331, 339, 339, 339, 354, 354, 354, 386, 431, 431, 431, 442, 442], "ζ = 1/2*": [74, 84, 116, 121, 125, 129, 129, 147, 147, 151, 153, 154, 160, 169, 172, 173, 176, 176, 177, 179, 180, 183, 187, 188, 188, 192, 194, 197, 199, 201, 202, 203, 203, 206, 208, 211, 215, 215, 216, 219, 220, 221, 222, 222, 228, 230, 232, 235, 236, 236, 239, 239, 243, 246, 246, 250, 253, 254, 261, 264, 275, 275, 278, 282, 283, 285, 290, 291, 297, 301, 305, 310, 332, 338, 339, 346, 346, 346, 351, 352, 355, 404, 421, 429, 436, 436, 439], "ζ = 1": [92, 92, 117, 117, 118, 122, 142, 145, 145, 149, 149, 155, 161, 166, 169, 170, 171, 176, 176, 180, 180, 180, 182, 185, 192, 192, 192, 192, 192, 199, 199, 202, 203, 203, 207, 218, 219, 219, 219, 223, 223, 224, 225, 225, 227, 232, 237, 239, 241, 241, 242, 242, 245, 248, 250, 250, 252, 252, 255, 258, 268, 274, 274, 275, 278, 283, 291, 294, 294, 299, 309, 309, 338, 340, 340, 342, 345, 353, 353, 356, 356, 410, 427, 427, 429, 429, 441]}, "(ζ, ζ, ζ)": {"ζ = 0": [0, 0, 0, 128, 128, 158, 158, 158, 158, 158, 158, 165, 165, 165, 169, 169, 169, 172, 172, 172, 173, 173, 195, 195, 195, 200, 200, 200, 202, 202, 203, 203, 203, 204, 209, 209, 209, 214, 218, 218, 218, 221, 221, 221, 227, 227, 229, 229, 229, 235, 235, 235, 243, 243, 243, 252, 252, 252, 266, 267, 286, 286, 286, 288, 289, 289, 289, 293, 293, 298, 298, 298, 331, 331, 331, 339, 339, 339, 354, 354, 354, 386, 431, 431, 431, 442, 442], "ζ = 1/4*": [51, 51, 81, 125, 125, 144, 144, 146, 153, 155, 155, 165, 165, 166, 171, 171, 174, 175, 175, 177, 177, 180, 191, 191, 191, 195, 197, 197, 199, 201, 201, 203, 205, 205, 212, 212, 214, 215, 215, 219, 222, 222, 222, 224, 225, 227, 227, 230, 231, 231, 238, 241, 241, 245, 246, 246, 252, 252, 267, 271, 280, 284, 284, 285, 286, 286, 291, 291, 292, 299, 299, 305, 332, 337, 337, 341, 341, 342, 353, 353, 354, 394, 425, 432, 432, 440, 440], "ζ = 1/2": [92, 92, 102, 102, 131, 138, 138, 140, 143, 150, 150, 159, 165, 165, 171, 171, 174, 174, 180, 184, 184, 184, 187, 187, 187, 191, 198, 198, 201, 202, 202, 202, 204, 204, 205, 205, 210, 214, 216, 216, 219, 224, 224, 226, 227, 227, 232, 232, 232, 234, 236, 237, 245, 245, 248, 248, 256, 256, 256, 276, 278, 279, 279, 279, 279, 283, 296, 296, 296, 297, 297, 311, 331, 343, 343, 344, 344, 344, 351, 351, 353, 410, 412, 436, 436, 436, 436]}}, "density_of_states": {"bin_width_cm-1": 25, "percent_of_modes": [0, 0, 1, 2, 3, 5, 9, 14, 15, 15, 7, 9, 3, 7, 3, 0, 2, 5]}, "mean_frequency_cm-1": 239, "mean_frequency_by_element_cm-1": {"Sc": 213, "Co": 218, "Si": 312}, "debye_temperature_of_the_mean_frequency_K": 459, "widest_gap_cm-1": 30, "branch_groups": [{"branches": 72, "range_cm-1": [0, 311], "kinetic_energy_percent": {"Co": 62, "Sc": 24, "Si": 14}}, {"branches": 9, "range_cm-1": [331, 356], "kinetic_energy_percent": {"Si": 69, "Co": 23}}, {"branches": 6, "range_cm-1": [386, 442], "kinetic_energy_percent": {"Si": 78, "Co": 22}}], "zero_point_energy_meV_per_atom": 44.5, "vibrational_free_energy_meV_per_atom": {"50 K": 44, "100 K": 43, "200 K": 32, "298 K": 11, "600 K": -93, "1000 K": -290}, "vibrational_entropy_J_per_K_mol_atoms": {"50 K": 0.8, "100 K": 5.2, "200 K": 16.0, "298 K": 24.3, "600 K": 40.7, "1000 K": 53.2}, "isochoric_heat_capacity_J_per_K_mol_atoms": {"50 K": 2.7, "100 K": 10.9, "200 K": 19.4, "298 K": 22.2, "600 K": 24.2, "1000 K": 24.7}, "isochoric_specific_heat_at_298_K_J_per_g_K": 0.456, "mean_on_site_force_constant_N_per_m": {"Sc": 128, "Co": 180, "Si": 174}, "rms_displacement_along_one_axis_at_298_K_Å": {"Sc": 0.071, "Co": 0.064, "Si": 0.067}, "rms_displacement_along_one_axis_at_0_K_Å": {"Sc": 0.044, "Co": 0.038, "Si": 0.046}}, "structure": {"cell": {"a": 11.363}, "sites": [["Sc", "24e", 0.2838, 0, 0], ["Co", "32f", 0.1205, 0.1205, 0.1205], ["Co", "32f", 0.3266, 0.3266, 0.3266], ["Si", "4a", 0, 0, 0], ["Si", "24d", 0, 0.25, 0.25]], "relaxed_in": "r²SCAN", "starting_structure": "a calculated one from the Materials Project"}, "ground_state": {"method": "r²SCAN", "program": "dft", "energy_above_hull_meV_per_atom": 0, "magnetic_order": "antiferromagnetic"}, "notes_on_the_results": {"notes": ["Those differ slightly, which adds to the error of any difference between the runs, and can by itself fail a check.", "The zone's boundary is listed only where a wave doubles the cell. The softest mode there has 71% of its kinetic energy on Co, 18% on Sc and 11% on Si, and moves the atoms mostly across the wavevector. Co moves furthest.", "The forces are those of its calculated antiferromagnetic order at 0 K."]}, "run_times": {"this_property": ["r²SCAN single point, 11 runs (spin-polarised): from 85 s (29 atoms, 6×6×6 k-mesh) to 25 min (58 atoms, 108 k-points) on 16 vCPUs (Intel Xeon), summing to 99 min.", "r²SCAN single point, 18 runs (58 atoms, 108 k-points, spin-polarised): 73 min to 2.6 h each on 16 vCPUs, summing to 33 h.", "phonopy, phonon spectrum and thermal properties from given force constants (29 atoms): 3 s on 4 vCPUs (AMD EPYC).", "phonopy, phonon density of states from given force constants (29 atoms): 3 s on 4 vCPUs (AMD EPYC).", "phonopy, phonon dispersion from given force constants (29 atoms): 2 s on 4 vCPUs (AMD EPYC).", "Together these used 554 vCPU-hours."]}}